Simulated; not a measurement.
{"formula": "Rb3InBr4", "space_group": "I4/mmm", "property": "effective masses", "method": {"name": "r²SCAN+rVV10 without spin–orbit coupling or phonons, as the bare bands' conductivity masses, averaged over each edge's carriers at 300 K", "program": "The DFT code and BoltzTraP2 26.3.1", "known_error": "In our tests against HSE06 with spin–orbit coupling, r²SCAN's mean masses were 8% off for the electrons of 12 semiconductors and 13% off for the holes of nine, which were mostly too light."}, "notes": ["A carrier's mass is the harmonic mean over directions.", "The distance to the next band is the least at one k-point, among the states within 0.1 eV of the edge.", "Spin–orbit coupling on its heavy atoms can change the masses markedly.", "Coordinates of k are in the reciprocal axes of the conventional cell.", "The remaining notes are on the crystal's structure and ground state.", "The gap of a halide in r²SCAN+rVV10 is typically 25 to 35% too narrow, by our tests."], "values": {"electron_mass_mₑ": 0.61, "electron_masses_by_direction_mₑ": {"in the ab plane": 0.42, "along c": 4.5}, "electron_density_of_states_mass_mₑ": 1.3, "effective_density_of_conduction_states_at_300_K_per_cm3": 3.6e+19, "conduction_bottom_at": "zone-boundary point k = (0.5, 0.5, 0)", "distance_to_the_next_conduction_band_eV": 0.0, "hole_mass_mₑ": 0.54, "hole_masses_by_direction_mₑ": {"in the ab plane": 0.36, "along c": 12}, "hole_density_of_states_mass_mₑ": 1.3, "effective_density_of_valence_states_at_300_K_per_cm3": 3.5e+19, "valence_top_at": "zone-boundary point k = (0.5, 0.5, 0.5)", "distance_to_the_next_valence_band_eV": 1.96}, "structure": {"cell": {"a": 6.769, "c": 13.536}, "sites": [["Rb", "2a", 0, 0, 0], ["Rb", "4d", 0, 0.5, 0.25], ["In", "2b", 0, 0, 0.5], ["Br", "4c", 0, 0.5, 0], ["Br", "4e", 0, 0, 0.2555]], "relaxed_in": "r²SCAN+rVV10", "starting_structure": "a calculated one from the Alexandria database"}, "ground_state": {"method": "r²SCAN+rVV10", "program": "dft", "energy_above_hull_meV_per_atom": 28, "magnetic_order": "none"}, "run_times": {"this_property": ["r²SCAN+rVV10 single point with band energies (8 atoms, 32 k-points, bands at 27 k-points): 11 s on 4 vCPUs (Intel Xeon).", "r²SCAN+rVV10 single point with band energies, 5 runs (8 atoms, 32 k-points): from 8 s to 14 s (both of those: bands at 320 k-points) on 16 vCPUs, summing to 54 s.", "BoltzTraP2, band interpolation and Boltzmann transport (8 atoms, 3 bands, 624 irreducible k-points): 12 s on 4 vCPUs (AMD EPYC).", "Together these used 16 vCPU-minutes."]}}